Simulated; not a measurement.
{"what": "Modifying a surface, as before an etch: added I, on bare Ru(10-10)", "coverage": "1 I atom in the cell, which is 1.1 per nm², or 1/8 for each (1×1) cell of the unreconstructed face", "series": "The coverage changes, through 1, 2, 4, 6, 8 and 12 in the cell.", "method": "Plane-wave PAW DFT in our DFT code, with a smooth cutoff centred on 570 eV, a shifted 3×4 mesh, a dipole correction, and Gaussian smearing of 0.2 eV, extrapolated to zero. Slabs and gases were relaxed in r²SCAN+rVV10. RPBE and rev-vdW-DF2 are single points on the r²SCAN+rVV10 structures and lattice, and of those only rev-vdW-DF2 has dispersion. The cell keeps the untreated lattice, so a modified layer can be strained. Energies have no zero-point, thermal or spin–orbit terms, and none is a barrier. Each slab's energy had a search for lower electronic states, spin-polarised ones included. Each gas is the lowest of a few shapes, in each functional's own lowest spin, which needn't be the measured ground state.", "starting_surface": "Ru₆₄, over 91.7 Å². The slab was cut from the bulk crystal, with 8 atomic layers. The lowest 2 are held at the bulk's places.", "search": "Basin hopping with short anneals, on the learned potentials PET-MAD-XS and PET-MAD-S (1.6), which have no spin, tried 7,613 structures, with the added atoms on the surface, in its bonds and beneath it. The lowest structures with other added elements were also tried here, first on a learned potential. The surface's own atoms could move, but none was added or lost. A structure didn't count if a molecule had come off, if two like added atoms had bonded, if one lay among the held atoms, or if it stood over 6 Å above the starting top. DFT calculated 3 of them and relaxed 3, with PET-MAD-S choosing the optimiser's steps. The lowest in this cell needn't be the real surface's form, nor one that it can reach.", "known_errors": "This kind's check against measurements passed for structures, and missed for energies and levels. In r²SCAN+rVV10, 25 bond lengths of adatoms on metals, Si and Ge were off by a mean 1.3% (0.03 Å), and the commonest site was right in all 30 layers, though for I on Ni(100) the lowest structure was a rebuilt one, and not the measured overlayer. It overbound H, O, Cl and I on metals by a mean 12% of the bond to the free atom (0.41 eV in 14 cases, against a mark of 8%), and by 28% in the four with a halogen. On those 14, rev-vdW-DF2 erred by 12% and RPBE by 5%. They take the lowest calculated coverage, which can be below the measured one. In r²SCAN+rVV10, eight changes of a work function, ionisation energy or electron affinity were off by a mean 38% (0.51 eV, against a mark of 25%), and 11 of 12 measured signs were right. The largest error was 87% (2.6 eV), for O on diamond, where the search found a rebuilt layer that the real surface needn't have. Against nine measured enthalpies of reactions among main-group gases, the bare electronic energies were off by a mean 2% (0.16 eV) in r²SCAN+rVV10, 8% in RPBE, 5% in rev-vdW-DF2 and 2% in HSE06. Against four of tungsten's fluorides, which also lack spin–orbit coupling, r²SCAN+rVV10 overbound by a mean 7% (0.9 eV). Removal energies haven't been checked against measurements, and aren't etch rates. They can jump by several eV between coverages, with how well the hole heals. Of about 1,600 whose remaining atoms another calculation also reached, a fifth were over 10% lower with the rest in its lowest known form. RPBE's removal energies can be far below the others'. In one test each on Si, TiN and HfO₂, relaxing the slabs in RPBE at its own volume raised them by 1, 5 and 19% (up to 0.65 eV), which closed under a fifth of that difference. A second search, twice as hard and from another seed, ended over 0.05 eV a cell above or below the first in 3 of 78 plain overlayers, and in 33 of 76 rebuilt layers. Those 33 differed by a median 3% of the mean reaction energy (0.04 eV), and four by over 10%. On the same structures and one k-point, VASP differed from our DFT code by a mean 0.7% in both 173 reaction energies (0.01 eV) and 100 removal energies (0.03 eV).", "doubts": ["Some of these results are doubtful; see the notes after them."], "lowest_structure_in_r²SCAN+rVV10": "The added atoms lie on the surface, and break none of its back bonds.", "reaction_energies_eV (negative is downhill)": [{"reaction": "1/2 I₂(g) → I(surface)", "mean_from_the_starting_surface": {"r²SCAN+rVV10": -2.58, "RPBE": -1.9, "rev-vdW-DF2": -2.41}, "methods_on_its_sign": "they agree"}, {"reaction": "I(g) → I(surface)", "mean_from_the_starting_surface": {"r²SCAN+rVV10": -3.63, "RPBE": -2.9, "rev-vdW-DF2": -3.52}, "methods_on_its_sign": "they agree"}, {"reaction": "HI(g) → I(surface) + 1/2 H₂(g)", "mean_from_the_starting_surface": {"r²SCAN+rVV10": -2.54, "RPBE": -1.87, "rev-vdW-DF2": -2.4}, "methods_on_its_sign": "they agree"}], "taking_off_an_atom": {"about": "The energy to take one atom of the surface into the gas, alone or with ligands from within 5 Å. PET-MAD-S ranked up to 12 unlike atoms that have enough within that reach, mostly with only their own and the nearest others, and DFT relaxed what the easiest of those left behind. That had no further search, so each value is an upper bound on its reaction's energy in this cell. A lone atom was taken from a modified site. Bonds and moves are net changes, since a like atom can drop into the hole. Only these products were tried.", "from_this_surface": [{"leaves_as": "Ru(g)", "its_unpaired_electrons_in_r²SCAN+rVV10": 4, "energy_eV": {"r²SCAN+rVV10": 7.82, "RPBE": 7.11, "rev-vdW-DF2": 8.24}, "methods_on_the_sign": "they agree", "bonds_cut": {"Ru–Ru": 8, "Ru–I": 1}, "net_bonds_gained_by_the_rest": {"Ru–I": 1}, "atoms_tried": 1, "largest_move_of_the_rest_Å": 1.85, "doubts": ["Some of these results are doubtful; see the notes after them."], "notes_on_the_results": {"doubts": ["It's magnetic in r²SCAN+rVV10 (14.3 μB over all atoms) but hardly or not at all in RPBE, so that may be r²SCAN's known excess of magnetism.", "In r²SCAN+rVV10 the program warned of: unconfirmed state.", "In RPBE the program warned of: unconfirmed state.", "In rev-vdW-DF2 the program warned of: unconfirmed state."]}}], "from_the_starting_surface": [{"leaves_as": "Ru(g)", "its_unpaired_electrons_in_r²SCAN+rVV10": 4, "energy_eV": {"r²SCAN+rVV10": 7.91, "RPBE": 6.92, "rev-vdW-DF2": 8.22}, "methods_on_the_sign": "they agree", "bonds_cut": {"Ru–Ru": 8}, "atoms_tried": 3, "largest_move_of_the_rest_Å": 0.07, "doubts": ["Some of these results are doubtful; see the notes after them."], "notes_on_the_results": {"doubts": ["It's magnetic in r²SCAN+rVV10 (13.0 μB over all atoms) but hardly or not at all in RPBE, so that may be r²SCAN's known excess of magnetism.", "In r²SCAN+rVV10 the program warned of: unconfirmed state.", "In RPBE the program warned of: unconfirmed state.", "In rev-vdW-DF2 the program warned of: unconfirmed state."]}}]}, "the_modified_layer": {"about": "All in r²SCAN+rVV10, as means over each group. For the surface's own atoms, two numbers are the values before and after the modification. Bonds are judged by distance. A back bond joins two of the starting surface's atoms, other than H and terminal groups, and counts as broken once it's 25% longer or another atom has gone into it. ICOHP (more negative for a stronger covalent bond, and not a bond energy) and the bond order ICOBI come from our DFT code's own, still provisional projection, and compare only between bonds of the same elements. Bader's charges are left out where their basins are in doubt. Löwdin's depend on the projection, and show only trends.", "added_atoms": [{"atoms": "1 I, bonded to 2 Ru", "height_over_those_Å": 2.31, "Bader_charge_e": -0.24, "Löwdin_charge_e": -0.09, "I–Ru": {"length_Å": 2.675, "ICOHP_eV": -2.27, "ICOBI": 0.42}}], "lowest_and_highest_added_atom_over_the_starting_top_Å": [2.35, 2.35], "mean_distance_to_the_nearest_like_added_atom_Å": {"I": 8.5}, "the_surface's_atoms": [{"atoms": "2 Ru, bonded to 1 I of the added atoms", "rise_Å": 0.04, "Bader_charge_e": [-0.04, 0.02], "change_of_Löwdin_charge_e": 0.02, "size_of_the_Hirshfeld_moment_μB": [0.75, 0.5], "back_bonds_an_atom": {"before": 8.0, "kept": 8.0}, "kept_back_bonds": {"to": "Ru", "length_Å": [2.627, 2.647], "ICOHP_eV": [-1.64, -1.57], "ICOBI": [0.386, 0.357]}}], "broken_back_bonds_in_the_cell": 0, "the_cell's_net_and_summed_absolute_moments_μB": {"before": [-0.0, 13.8], "after": [0.0, 13.0], "note": "6.8 of that last sum lies on the held atoms at the slab's back, and not in the modified layer."}}, "levels_eV": {"work_function_before_and_after": {"r²SCAN+rVV10": [4.86, 4.84], "RPBE": [4.57, 4.58], "rev-vdW-DF2": [5.01, 4.94]}, "its_change": {"r²SCAN+rVV10": -0.02, "RPBE": 0.01, "rev-vdW-DF2": -0.07}}, "other_structures": {"others_that_r²SCAN+rVV10_relaxed_to_within_0.01_to_0.2_eV_a_cell": 2, "some_with_other_sites_or_bonds (which needn't be the next lowest)": [{"r²SCAN+rVV10_energy_above_this_one_eV_a_cell": 0.01, "added_atoms": "1 I bonded to 3 Ru. Broken bonds of the surface's own: 0."}]}, "structure": {"about": "Relaxed in r²SCAN+rVV10, in Cartesian Å, and without its 32 deepest atoms.", "cell": [[10.788, 0.0, 0.0], [0.0, 8.504, 0.0], [0.0, 0.0, 27.0]], "added": ["I 6.74 3.18 11.99"], "others": ["Ru 5.39 3.19 9.68", "Ru 8.09 3.19 9.68", "Ru 2.67 3.19 9.64", "Ru 0.02 3.19 9.64", "Ru 2.70 7.44 9.63", "Ru 10.78 7.44 9.63", "Ru 5.39 7.44 9.63", "Ru 8.10 7.44 9.62", "Ru 1.35 1.06 8.96", "Ru 1.35 5.32 8.96", "Ru 4.05 1.08 8.96", "Ru 9.44 1.08 8.96", "Ru 4.05 5.30 8.96", "Ru 9.44 5.30 8.96", "Ru 6.74 5.33 8.95", "Ru 6.74 1.04 8.95", "Ru 6.74 3.19 7.44", "Ru 1.35 3.19 7.43", "Ru 9.44 7.44 7.42", "Ru 4.04 7.44 7.42", "Ru 1.35 7.44 7.42", "Ru 6.74 7.44 7.41", "Ru 4.03 3.19 7.41", "Ru 9.45 3.19 7.41", "Ru 5.39 1.07 6.66", "Ru 5.39 5.30 6.66", "Ru 8.09 5.30 6.66", "Ru 8.09 1.07 6.66", "Ru 10.79 1.06 6.65", "Ru 2.70 1.06 6.65", "Ru 10.79 5.32 6.65", "Ru 2.70 5.32 6.65"]}, "notes_on_the_results": {"doubts": ["It's magnetic in r²SCAN+rVV10 (13.0 μB over all atoms) but hardly or not at all in RPBE, so that may be r²SCAN's known excess of magnetism.", "Of the starting surface: It's magnetic in r²SCAN+rVV10 (13.8 μB over all atoms) but hardly or not at all in RPBE, so that may be r²SCAN's known excess of magnetism."]}, "run_times": ["r²SCAN+rVV10 relaxation of the starting surface in our DFT code, with other functionals' single points (64 atoms): 5,924 s on 16 vCPUs (AMD EPYC).", "r²SCAN+rVV10 relaxations of a gas in our DFT code, with other functionals' single points, 5 runs (1 to 2 atoms): 29 to 745 s each on 8 vCPUs (AMD EPYC).", "relaxations with the treatment undone, on the learned potential PET-MAD-S (1.6): 20 s on 32 vCPUs (Intel Xeon 6975P-C).", "r²SCAN+rVV10 relaxations of the surfaces that products leave behind, in our DFT code, with other functionals' single points, 2 runs (63 to 64 atoms): 2,002 to 2,753 s each on 32 vCPUs (AMD EPYC).", "basin hopping on the learned potentials PET-MAD-XS and PET-MAD-S (1.6), 2 runs (65 atoms): 492 to 668 s each on 16 vCPUs (AMD EPYC, Intel Xeon).", "r²SCAN+rVV10 relaxations of a coverage's candidates in our DFT code, with other functionals' single points (65 atoms): 4,989 s on 32 vCPUs (AMD EPYC).", "relaxations with a learned potential, and not DFT, 2 runs (65 atoms): 1 s each on one shared H100."]}